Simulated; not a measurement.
{"title": "Selective deposition: binding and first reactions of benzaldehyde on amorphous HfO₂ with 6.7 OH per nm²", "notation": "A star marks what is bound to the surface. ·H marks a molecule or ligand that has taken up a hydrogen.", "series": [{"series": "Selective deposition: benzaldehyde on each surface", "what_changes": "the surface"}, {"series": "Selective deposition: each inhibitor on amorphous HfO₂ with 6.7 OH per nm²", "what_changes": "the inhibitor"}], "method": {"slab": "The slab was cut from a glass that the learned potential PET-MAD-S 1.6 quenched from the melt, and that r²SCAN+rVV10 relaxed to zero stress. Its lower part is held, and carries three split water molecules. That potential placed the water, and annealed the slab, and r²SCAN+rVV10 then chose among several forms. For this record DFT relaxed all but the 49 held atoms of the slab's 105 (Hf₂₈H₁₄O₆₃), in a periodic cell of 11.05 by 10.82 Å at 92° (1.19 nm²) that is 35 Å high.", "dft": "Plane-wave PAW DFT, with a cutoff of 540 eV (around which the plane waves fade out), the Γ point alone, Gaussian smearing of 0.01 eV and a dipole correction. Each gas is one molecule in a box, at the same cutoff. Structures were converged on r²SCAN+rVV10's own forces, to 0.03 eV/Å unless a doubt says otherwise, by our optimiser, in which a learned potential only chooses the next point. Each energy is then a single point with a search for lower electronic states, magnetic ones included. The values in HSE06-D3(BJ), optB88-vdW, rev-vdW-DF2 and ωB97M-V are such single points on r²SCAN+rVV10's structures, and not those methods' own minima or saddles.", "search_for_poses": "Poses of the whole molecule were proposed by the learned potential PET-MAD-S 1.6.0 and another learned potential, from 240 starts and by brief heating. DFT relaxed 7 of the lowest. The bound state is the lowest that stayed whole, of those and of the reactions' own starts, and a lower one may exist.", "search_for_reactions": "The sorts of reaction were chosen by rule, from the molecule's groups and the face's sites. Each was searched with the potential PET-MAD (PET-MAD-S 1.6, learned from r²SCAN without spin), with D3(BJ) added, from many docked starts at a few sites of each kind and from the lowest poses, by climbing from half-made bonds and by driving them. A second search with a learned potential proposed further paths. DFT followed the likeliest paths of the likeliest sorts, going by their tops and by how firmly their products are held. A product is its own path's, and a lower one may lie at another site. A saddle has a negative curvature in DFT, and was followed down on both sides. No barrier was searched for between the gas, the bound state and a path's own start. A lower path, or another reaction altogether, may exist.", "warnings": "The optimiser's points go through the program's interface for dynamics, which can warn of a trajectory's energy whenever the search jumps to an unrelated structure. A real change of electronic state at a given structure shows against its single point, and is then listed as a doubt.", "states": "All of these are r²SCAN+rVV10's, unless a key names another method. An atom's number is its place in the cell, and a bonded neighbour is any atom within about 1.3 times the sum of the covalent radii, which at a saddle can be a mere contact. Energies count from the surface before the step, with any arriving gas far away. An imaginary wavenumber is from DFT's curvature along a direction that the optimiser's model gave, so its size is a lower limit. A slab's gap and edges are those of the whole thin slab at its k-points, surface states and underside included, so they aren't the material's own. Where a molecule has no bound empty level, its LUMO is a state of its box. The dipole is the whole cell's, and is positive where its positive end is on top. Lists of vibrations hold the other atoms still, and so can give a smaller imaginary one. Positions are those of the molecule and the atoms that hold it, with the vacuum along +z."}, "known_errors": ["This method's transition states missed our check against measurements: r²SCAN+rVV10 put 18 of 19, mostly of small molecules on silicon and metals, lower against the gas than experiments do, and was off by 0.38 eV on average (76% of their mean size, or 3.7 decades in a rate at 250 °C), and rev-vdW-DF2 by 0.30 eV (59%). A second check judged r²SCAN+rVV10's mean errors by pass marks that we fixed beforehand. Its measurements are mostly of small molecules, and its desorptions mostly of weakly bound ones, near 200 K. The 55 free-energy barriers to desorption from metals were 22% off, mostly too high, which passes, but is no better than guessing one value for all (rev-vdW-DF2 was 30% off, mostly too low, and misses). Without Au and Ag r²SCAN+rVV10's error is 32%, which would miss. The 31 on bare oxides and graphite were 18% off, which passes (rev-vdW-DF2 was 29% off, and misses). The 20 prefactors of desorption were 1.5 decades off, mostly too high, which only just passes, but is no better than guessing one value for all. The 16 free-energy barriers to a first reaction on metals were 26% off, mostly too low, which misses (rev-vdW-DF2 was 26% off, mostly too low, and misses). The 14 free-energy barriers to a layer's decomposition on metals were 51% off, mostly too high, which misses, and is no better than guessing one value for all (rev-vdW-DF2 was 50% off, and misses). The worst was four times too high, in a perfect layer that left its fragments no free site, and 3 more layers gave no value. The 10 chances that a precursor reacts at a collision were 4.2 decades off, too high in 8, which misses, and is no better than guessing one value for all (rev-vdW-DF2 was 4.0 decades off, too high in 8, and misses). About half of those references are our estimates from the dose that saturates a face, whereas the calculation is for its best site. The 12 chances that H₂ or CH₄ reacts at a collision with a metal were 1.6 decades off, too high in 12, which passes (rev-vdW-DF2 was 1.0 decades off, too high in 10, and passes). The 43 full layers' densities were 27% off, which misses. On metals the outcome was right for 42 of 43 molecules that react on heating, and 18 of 27 that leave whole, which misses. Another 5 of its slowest cases hadn't ended. No rate was checked for a precursor of Mo, Ru or Hf, on a native oxide, or for any precursor on a layer.", "In r²SCAN+rVV10, 39 bound states moved by 0.02 eV on average (1% of the binding), and by 0.2 eV at most. The tops of 34 fastest reactions moved by 0.11 eV (11% of the barrier): four were lower by 0.1 to 0.5 eV, and three were higher, the worst by 0.8 and 1.2 eV. Once a slower reaction's top fell by 0.5 eV, which made it the fastest. Both searches share their potentials and their rules for sites, so they can miss the same path.", "Outside the rates, energies are electronic ones, extrapolated to no smearing, with no zero-point, thermal or entropy terms and no spin–orbit coupling. They hold for this slab and coverage, and the slab's size wasn't varied for this case.", "The face is one ideal slab, without steps, defects or impurities other than any that its description names, and it carries one such molecule in each cell.", "These are calculated steps on ideal slabs, and no forecast of whether or where a film grows, even where the methods agree. A rule that we built on such steps called 22 of 50 published cases of selective deposition rightly (44%), where always saying “no selectivity” gets 25."], "doubts": ["This is one patch of 1.2 nm² of one glass, whose sites differ from each other and from other patches'."], "binding": {"value": {"quantity": "adsorption energy, which is negative where it binds. With its sign turned it's the barrier to desorption, if none lies in the way of adsorption", "eV": {"r²SCAN+rVV10": -1.41, "HSE06-D3(BJ)": -1.47, "optB88-vdW": -1.4, "rev-vdW-DF2": -1.15, "ωB97M-V": -1.48}, "agreement": "The slab's 5 methods with dispersion agree on the sign, and span 0.33 eV, or 23% of r²SCAN+rVV10's value."}, "relaxed_poses_above_the_lowest_in_r²SCAN+rVV10_eV": "0.00, 0.03, 0.05, 0.05, 0.33 (it reacted), 0.33, 0.33. These are the relaxations' own energies, before any search for a lower magnetic state.", "held_by": "1 bond between its O and the face's Hf", "shortest_distances_Å": {"its O to the face's Hf": 2.36}, "states": {"the surface alone": {"bonded_neighbours_Å": {"Hf73": "O59 1.95, O63 2.05, O76 2.08, O77 2.09, O66 2.20, O67 2.23"}, "bader_charges_e": {"Hf73": 2.67}, "gap_eV": {"r²SCAN+rVV10": 4.29, "HSE06-D3(BJ)": 5.31}, "band_edges_from_the_vacuum_eV": {"r²SCAN+rVV10": {"highest_filled": -5.69, "lowest_empty": -1.4}, "HSE06-D3(BJ)": {"highest_filled": -6.39, "lowest_empty": -1.07}}, "dipole_e_Å": 0.45}, "the free molecule": {"bonded_neighbours_Å": {"O106": "C107 1.21", "C107": "H114 1.11, O106 1.21, C108 1.47"}, "bader_charges_e": {"O106": -1.16, "C107": 1.07}, "homo_lumo_gap_eV": {"r²SCAN+rVV10": 3.49, "HSE06-D3(BJ)": 4.82}}, "the bound molecule": {"bonded_neighbours_Å": {"Hf73": "O59 2.01, O63 2.07, O76 2.07, O77 2.11, O66 2.22, O67 2.28, O106 2.36", "O106": "C107 1.23, Hf73 2.36", "C107": "H114 1.10, O106 1.23, C108 1.45"}, "bader_charges_e": {"Hf73": 2.71, "O106": -1.21, "C107": 0.97, "sum over the atoms from the gas": 0.02}, "gap_eV": {"r²SCAN+rVV10": 2.2, "HSE06-D3(BJ)": 3.3}, "dipole_e_Å": 0.76}}, "vibrations": {"method": "r²SCAN+rVV10, harmonic, with imaginary wavenumbers written as negative", "moving_atoms": "C7H6O", "zero_point_energy_less_the_reactants_eV": 0.06, "wavenumbers_per_cm": [3187, 3179, 3171, 3158, 3132, 3039, 1681, 1630, 1610, 1516, 1482, 1426, 1380, 1336, 1246, 1183, 1180, 1100, 1051, 1040, 1028, 1020, 1014, 967, 883, 860, 775, 714, 674, 626, 480, 468, 425, 295, 280, 199, 130, 108, 103, 90, 53, 39]}, "positions_Å": "O59 6.99 -0.35 13.55; O63 8.85 1.71 14.20; O66 6.54 1.88 15.09; O67 8.24 -2.07 14.87; Hf73 7.94 0.17 15.24; O76 9.95 -0.32 15.36; O77 6.42 -0.18 16.67; O106 8.70 1.53 17.01; C107 8.36 2.69 17.25; C108 9.11 3.60 18.09; C109 10.34 3.26 18.66; C110 11.04 4.20 19.39; C111 10.53 5.50 19.53; C112 9.31 5.85 18.97; C113 8.60 4.89 18.25; H114 7.44 3.10 16.80; H115 10.73 2.26 18.51; H116 11.99 3.95 19.84; H117 11.10 6.24 20.08; H118 8.92 6.85 19.06; H119 7.64 5.14 17.81"}, "reactions": [{"sort": "addition of its C=O across an anion and a cation of the face's", "equation": "benzaldehyde → benzaldehyde*, bound by its C and its O", "reacting_bonds": {"where_the_path's_search_began": "with the molecule's C brought to an O atom bonded to three Hf, and its O to a Hf atom bonded to six O, across the bond between those", "bonds_to_form": ["C107–O76", "O106–Hf73"], "bonds_free_to_break_or_stay": ["O76–Hf73"]}, "outcome": "One saddle was found on the path.", "values": [{"quantity": "barrier, from the bound molecule to the highest saddle", "eV": {"r²SCAN+rVV10": 0.58, "HSE06-D3(BJ)": 0.59, "optB88-vdW": 0.61, "rev-vdW-DF2": 0.55, "ωB97M-V": 0.66}, "agreement": "The slab's 5 methods with dispersion span 0.11 eV, or 19% of r²SCAN+rVV10's value."}, {"quantity": "energy of the highest saddle, from the reactants apart", "eV": {"r²SCAN+rVV10": -0.83, "HSE06-D3(BJ)": -0.87, "optB88-vdW": -0.8, "rev-vdW-DF2": -0.6, "ωB97M-V": -0.82}, "agreement": "The slab's 5 methods with dispersion agree on the sign, and span 0.27 eV, or 33% of r²SCAN+rVV10's value."}, {"quantity": "reaction energy with all the products on the surface, from the reactants apart", "eV": {"r²SCAN+rVV10": -0.89, "HSE06-D3(BJ)": -1.02, "optB88-vdW": -0.8, "rev-vdW-DF2": -0.63, "ωB97M-V": -0.96}, "agreement": "The slab's 5 methods with dispersion agree on the sign, and span 0.39 eV, or 44% of r²SCAN+rVV10's value."}], "states": [{"state": "the path's start", "is": "a minimum", "energy_eV": -1.2, "lengths_Å": {"C107–O76": 2.97, "O106–Hf73": 2.37, "O76–Hf73": 2.07}, "bonded_neighbours_Å": {"Hf73": "O59 2.00, O63 2.06, O76 2.07, O77 2.12, O66 2.20, O67 2.28, O106 2.37", "O76": "Hf69 2.07, Hf73 2.07, Hf60 2.11", "O106": "C107 1.23, Hf73 2.37", "C107": "H114 1.11, O106 1.23, C108 1.45"}, "bader_charges_e": {"Hf73": 2.71, "O76": -1.34, "O106": -1.22, "C107": 1.0, "sum over the atoms from the gas": 0.03}, "gap_eV": {"r²SCAN+rVV10": 2.06, "HSE06-D3(BJ)": 3.15}, "dipole_e_Å": 0.78}, {"state": "the saddle", "is": "a saddle", "energy_eV": -0.83, "lengths_Å": {"C107–O76": 1.81, "O106–Hf73": 2.16, "O76–Hf73": 2.2}, "angles_deg": {"Hf73–O76–C107": 87, "O76–Hf73–O106": 67}, "imaginary_wavenumber_per_cm": 208, "bonded_neighbours_Å": {"Hf73": "O59 2.04, O63 2.07, O77 2.11, O106 2.16, O66 2.19, O76 2.20, O67 2.23, C107 2.77", "O76": "Hf69 2.17, Hf60 2.17, Hf73 2.20", "O106": "C107 1.28, Hf73 2.16", "C107": "H114 1.10, O106 1.28, C108 1.48, Hf73 2.77"}, "bader_charges_e": {"Hf73": 2.72, "O76": -1.24, "O106": -1.28, "C107": 1.01, "sum over the atoms from the gas": -0.15}, "gap_eV": {"r²SCAN+rVV10": 3.61, "HSE06-D3(BJ)": 4.68}, "dipole_e_Å": 0.5}, {"state": "the path's end", "is": "a minimum", "energy_eV": -0.89, "lengths_Å": {"C107–O76": 1.54, "O106–Hf73": 2.08, "O76–Hf73": 2.28}, "bonded_neighbours_Å": {"Hf73": "O59 2.07, O63 2.07, O106 2.08, O77 2.10, O66 2.18, O67 2.22, O76 2.28, C107 2.72", "O76": "C107 1.54, Hf60 2.21, Hf69 2.22, Hf73 2.28", "O106": "C107 1.34, Hf73 2.08", "C107": "H114 1.11, O106 1.34, O76 1.54, C108 1.50, Hf73 2.72"}, "bader_charges_e": {"Hf73": 2.72, "O76": -1.24, "O106": -1.25, "C107": 1.05, "sum over the atoms from the gas": -0.17}, "gap_eV": {"r²SCAN+rVV10": 4.18, "HSE06-D3(BJ)": 5.28}, "dipole_e_Å": 0.4, "other_bonds_since_the_reactants": "Hf73–C107 formed"}], "vibrations_at_its_top": {"method": "r²SCAN+rVV10, harmonic, with imaginary wavenumbers written as negative", "moving_atoms": "C7H6O2", "zero_point_energy_less_the_reactants_eV": 0.04, "wavenumbers_per_cm": [3177, 3164, 3150, 3132, 3127, 2935, 1634, 1624, 1525, 1499, 1450, 1373, 1349, 1312, 1223, 1200, 1182, 1151, 1107, 1048, 1018, 1015, 1000, 953, 875, 854, 781, 723, 678, 629, 615, 554, 476, 458, 426, 418, 348, 233, 213, 173, 105, 91, 54, 30, -169]}, "positions_Å": {"the saddle": "Hf60 10.78 1.08 13.96; Hf69 10.48 -2.27 14.75; Hf73 7.89 0.14 15.29; O76 10.04 -0.28 15.49; O106 8.68 0.71 17.22; C107 9.95 0.52 17.12; C108 10.62 -0.48 17.99; C109 10.02 -1.71 18.23; C110 10.69 -2.65 19.00; C111 11.92 -2.34 19.57; C112 12.49 -1.09 19.37; C113 11.84 -0.16 18.56; H114 10.59 1.39 16.87; H115 9.05 -1.94 17.81; H116 10.24 -3.63 19.17; H117 12.43 -3.08 20.18; H118 13.44 -0.84 19.84; H119 12.28 0.82 18.38", "the path's end": "Hf60 10.78 1.09 13.96; Hf69 10.49 -2.29 14.76; Hf73 7.87 0.15 15.33; O76 10.11 -0.26 15.57; O106 8.73 0.60 17.18; C107 10.03 0.38 16.97; C108 10.69 -0.57 17.93; C109 10.12 -1.82 18.16; C110 10.77 -2.73 18.99; C111 11.97 -2.37 19.61; C112 12.50 -1.10 19.43; C113 11.86 -0.20 18.58; H114 10.63 1.30 16.87; H115 9.17 -2.08 17.70; H116 10.35 -3.71 19.14; H117 12.47 -3.08 20.26; H118 13.41 -0.81 19.94; H119 12.27 0.80 18.42"}}, {"sort": "addition of the face's O–H across its C=O bond", "equation": "O–H* + benzaldehyde → O–(benzaldehyde·H)*", "reacting_bonds": {"where_the_path's_search_began": "at an OH bonded to one Hf, with the proton of a neighbour, an OH bonded to one Hf", "bonds_to_form": ["H101–O106", "C107–O103"], "bonds_to_break": ["O100–H101"], "pairs_that_the_search_drew_together": ["H104–O100"], "bonds_free_to_break_or_stay": ["O103–H104"]}, "outcome": "Two saddles were found on the path.", "values": [{"quantity": "barrier, from the bound molecule to the highest saddle", "eV": {"r²SCAN+rVV10": 1.05, "HSE06-D3(BJ)": 1.2, "optB88-vdW": 1.13, "rev-vdW-DF2": 0.98, "ωB97M-V": 1.22}, "agreement": "The slab's 5 methods with dispersion span 0.24 eV, or 23% of r²SCAN+rVV10's value."}, {"quantity": "energy of the highest saddle, from the reactants apart", "eV": {"r²SCAN+rVV10": -0.36, "HSE06-D3(BJ)": -0.27, "optB88-vdW": -0.28, "rev-vdW-DF2": -0.17, "ωB97M-V": -0.26}, "agreement": "The slab's 5 methods with dispersion agree on the sign, and span 0.19 eV, or 53% of r²SCAN+rVV10's value."}, {"quantity": "reaction energy with all the products on the surface, from the reactants apart", "eV": {"r²SCAN+rVV10": -0.83, "HSE06-D3(BJ)": -0.84, "optB88-vdW": -0.68, "rev-vdW-DF2": -0.6, "ωB97M-V": -0.85}, "agreement": "The slab's 5 methods with dispersion agree on the sign, and span 0.25 eV, or 30% of r²SCAN+rVV10's value."}], "notes": ["Where two minima follow each other on the path, the saddle between them wasn't located. They can differ in conformation or in bonding."], "states": [{"state": "saddle 1", "is": "a saddle", "energy_eV": -0.36, "lengths_Å": {"H101–O106": 2.31, "C107–O103": 1.81, "O100–H101": 0.96, "H104–O100": 2.01, "O103–H104": 0.98}, "angles_deg": {"O100–H101–O106": 96, "H104–O103–C107": 96}, "imaginary_wavenumber_per_cm": 125, "bonded_neighbours_Å": {"O100": "H101 0.96, Hf71 2.11", "H101": "O100 0.96", "O103": "H104 0.98, Hf55 2.17", "H104": "O103 0.98", "O106": "C107 1.28, Hf71 2.19", "C107": "H114 1.10, O106 1.28, C108 1.50"}, "bader_charges_e": {"O100": -1.25, "H101": 0.55, "O103": -1.14, "H104": 0.6, "O106": -1.28, "C107": 1.02, "sum over the atoms from the gas": -0.18}, "gap_eV": {"r²SCAN+rVV10": 3.92, "HSE06-D3(BJ)": 4.94}, "dipole_e_Å": 0.64, "other_bonds_since_the_reactants": "Hf71–O106 formed"}, {"state": "the path's end", "is": "a minimum", "energy_eV": -0.83, "lengths_Å": {"H101–O106": 0.97, "C107–O103": 1.36, "O100–H101": 2.3, "H104–O100": 0.96, "O103–H104": 2.6}, "bonded_neighbours_Å": {"O100": "H104 0.96, Hf71 2.07", "H101": "O106 0.97", "O103": "C107 1.36, Hf55 2.08", "H104": "O100 0.96", "O106": "H101 0.97, C107 1.47, Hf71 2.38", "C107": "H114 1.10, O103 1.36, O106 1.47, C108 1.51"}, "bader_charges_e": {"O100": -1.26, "H101": 0.59, "O103": -1.26, "H104": 0.57, "O106": -1.13, "C107": 1.06, "sum over the atoms from the gas": -0.05}, "gap_eV": {"r²SCAN+rVV10": 4.24, "HSE06-D3(BJ)": 5.22}, "dipole_e_Å": 0.6, "other_bonds_since_the_reactants": "Hf71–O106 formed"}]}], "other_sorts_that_were_searched": [{"sort": "a reaction in which its C bonds to the face's O", "equation": "benzaldehyde → C₇H₆O*, with new covalent bonds", "outcome": "A proposed pose had this reaction, but DFT found no way to it from the gas."}], "rates": {"about": "Rates are by transition-state theory, from each named method's energies on r²SCAN+rVV10's structures, with a value for each temperature. The spread is the range of the methods' logarithms. rev-vdW-DF2 and optB88-vdW are close kin, so their agreement shows little. Gases are ideal, with their translation, rigid rotation, symmetry number and spin. Calculated vibrations are r²SCAN+rVV10's harmonic ones, of the whole molecule and of the surface's light atoms that it engages. A small imaginary one counts as real, and any under 50 cm⁻¹ is raised to that. Estimated vibrations come from a rule of ours, which turns a gas's rigid motions into soft vibrations and is fitted to calculated ones, so their prefactors are only typical ones. On 919 calculated states, most of them outside that fit, it misses the free energy's thermal part by 12% on average (about 13-fold in a rate at 280 °C), and by far more with bulky ligands, so it's shifted to match a like calculated state where there is one. Every site is taken to cover 0.2 nm², to match the calculated one, to ignore its neighbours and to trap each molecule that strikes it while it's empty. Desorption follows from that by detailed balance. “At once” marks a constant over kT/h, about 10¹³ s⁻¹, where this theory fails and no spread is given. A reaction's rate is how fast an unreacted site is converted for good, if that were its only reaction. A product can fall back until its by-product leaves, or until a further step uses it up, which is assumed to take a second. Only the time that a site spends unreacted is counted, so a rate can exceed that step's. The rate includes the wait for a molecule, so it can't exceed the collisions, and methods that all reach that limit may still differ on the barrier. Tunnelling, other conformers and a weakly bound molecule's free gliding are left out, so the spread isn't the whole error. These are single steps on an ideal face, and not rates of growth.", "celsius": [150, 250, 350, 450], "gas_pressure_Pa": 10, "log10_collisions_with_a_site_per_second": [4.4, 4.3, 4.3, 4.3], "the_whole_molecule": {"vibrations": "calculated", "entropy_of_adsorption_J_per_mol_K_at_250_C_and_1_bar": -189, "desorption": {"log10_prefactor_per_second_at_250_C": 18.0, "arrhenius_activation_energy_eV_at_250_C": {"r²SCAN+rVV10": 1.28, "rev-vdW-DF2": 1.02, "optB88-vdW": 1.27, "HSE06-D3(BJ)": 1.34, "ωB97M-V": 1.35}, "log10_rate_constant_per_second": {"r²SCAN+rVV10": [2.8, 5.7, 7.6, 9.0], "rev-vdW-DF2": [5.8, 8.2, 9.7, 10.8], "optB88-vdW": [2.8, 5.7, 7.7, 9.1], "HSE06-D3(BJ)": [2.1, 5.1, 7.2, 8.6], "ωB97M-V": [1.9, 5.0, 7.1, 8.6], "spread": [3.9, 3.2, 2.6, 2.2]}}, "log10_share_of_sites_taken_if_it_did_not_react": {"r²SCAN+rVV10": [0.0, -1.4, -3.3, -4.8], "rev-vdW-DF2": [-1.4, -3.8, -5.4, -6.6], "optB88-vdW": [0.0, -1.4, -3.4, -4.8], "HSE06-D3(BJ)": [0.0, -0.8, -2.9, -4.4], "ωB97M-V": [0.0, -0.8, -2.8, -4.3], "spread": [1.4, 3.0, 2.6, 2.3]}}, "reactions": [{"equation": "benzaldehyde → benzaldehyde*, bound by its C and its O", "note": "By r²SCAN+rVV10 at 150 °C its product mostly falls back, so its rate rests on the assumed further step, and would be higher if that is quicker.", "vibrations": "calculated", "over_its_transition_state_from_the_bound_molecule": {"log10_prefactor_per_second_at_250_C": 12.3, "arrhenius_activation_energy_eV_at_250_C": {"r²SCAN+rVV10": 0.56, "rev-vdW-DF2": 0.53, "optB88-vdW": 0.59, "HSE06-D3(BJ)": 0.57, "ωB97M-V": 0.64}, "log10_rate_constant_per_second": {"r²SCAN+rVV10": [5.7, 6.9, 7.8, 8.4], "rev-vdW-DF2": [6.0, 7.2, 8.0, 8.6], "optB88-vdW": [5.3, 6.6, 7.5, 8.2], "HSE06-D3(BJ)": [5.5, 6.8, 7.6, 8.3], "ωB97M-V": [4.7, 6.1, 7.1, 7.8], "spread": [1.3, 1.1, 0.9, 0.8]}}, "log10_reverse_rate_constant_per_second": {"r²SCAN+rVV10": [12.6, 12.7, 12.8, 12.8], "rev-vdW-DF2": [12.9, 12.9, 13.0, 13.0], "optB88-vdW": ["at once", "at once", "at once", "at once"], "HSE06-D3(BJ)": [11.5, 11.8, 12.0, 12.2], "ωB97M-V": [11.6, 11.9, 12.1, 12.3]}, "log10_rate_of_first_reaching_its_product_per_site_per_second": {"r²SCAN+rVV10": [4.4, 4.3, 4.1, 3.6], "rev-vdW-DF2": [4.1, 3.3, 2.6, 2.0], "optB88-vdW": [4.3, 4.3, 3.9, 3.3], "HSE06-D3(BJ)": [4.4, 4.3, 4.2, 3.8], "ωB97M-V": [4.2, 4.3, 4.0, 3.5], "spread": [0.3, 1.0, 1.6, 1.8]}, "log10_rate_per_site_per_second_if_it_were_the_only_reaction": {"r²SCAN+rVV10": [-6.9, -7.1, -8.3, -9.2], "rev-vdW-DF2": [-8.4, -9.6, -10.4, -11.0], "optB88-vdW": [-7.9, -8.0, -9.0, -9.8], "HSE06-D3(BJ)": [-6.0, -5.9, -7.3, -8.3], "ωB97M-V": [-6.9, -6.5, -7.8, -8.7], "spread": [2.4, 3.7, 3.1, 2.7]}}, {"equation": "O–H* + benzaldehyde → O–(benzaldehyde·H)*", "note": "By r²SCAN+rVV10 at 150 °C its product mostly falls back, so its rate rests on the assumed further step, and would be higher if that is quicker.", "vibrations": "calculated and estimated", "over_its_transition_state_from_the_bound_molecule": {"log10_prefactor_per_second_at_250_C": 11.6, "log10_rate_constant_per_second": {"r²SCAN+rVV10": [-0.9, 1.5, 3.1, 4.3], "rev-vdW-DF2": [-0.2, 2.1, 3.6, 4.7], "optB88-vdW": [-1.9, 0.7, 2.4, 3.7], "HSE06-D3(BJ)": [-2.7, 0.0, 1.9, 3.2], "ωB97M-V": [-3.0, -0.2, 1.7, 3.0], "spread": [2.8, 2.3, 1.9, 1.7]}}, "log10_rate_per_site_per_second_if_it_were_the_only_reaction": {"r²SCAN+rVV10": [-7.7, -7.7, -8.8, -9.6], "rev-vdW-DF2": [-8.7, -9.9, -10.7, -11.2], "optB88-vdW": [-9.4, -9.1, -10.0, -10.6], "HSE06-D3(BJ)": [-8.1, -7.6, -8.7, -9.5], "ωB97M-V": [-8.2, -7.6, -8.6, -9.5], "spread": [1.7, 2.3, 2.1, 1.7]}}]}, "run_times": ["placing of the adsorbate's starts, by geometry alone: 3 s on 4 vCPUs (Intel Xeon).", "relaxations with a learned potential, and not DFT, 2 runs (119 atoms): 2 to 53 s each on one shared H100.", "anneals by molecular dynamics, and relaxations with a learned potential, and not DFT, 4 runs (119 atoms): 14 to 67 s each on one shared H100.", "search for poses with the learned potential PET-MAD-S 1.6.0 and D3 (119 atoms): 1,389 s on 16 vCPUs (AMD EPYC).", "r²SCAN+rVV10 relaxation, with the learned potential PET-MAD choosing the steps, 16 runs (105 to 119 atoms): 51 to 232 s each on 16 vCPUs (AMD EPYC, Intel Xeon).", "r²SCAN+rVV10 single point, with a search for lower electronic states, 19 runs (105 to 119 atoms): 91 to 356 s each on 16 vCPUs (AMD EPYC).", "r²SCAN+rVV10 relaxation of a molecule in the DFT code, with the learned potential PET-MAD choosing the steps (14 atoms): 24 s on 8 vCPUs (AMD EPYC).", "r²SCAN+rVV10 single point of a molecule in the DFT code, with a search for lower electronic states (14 atoms): 40 s on 8 vCPUs (AMD EPYC).", "search for the step's paths with the learned potential PET-MAD and D3(BJ), 2 runs (119 atoms): 5,779 to 7,216 s each on 16 vCPUs (AMD EPYC).", "first guesses at the step's saddles with the learned potential PET-MAD and D3(BJ), 2 runs (119 atoms): 449 to 494 s each on 16 vCPUs (AMD EPYC).", "searches for saddles and their ends with a learned potential, and not DFT, 6 runs (119 atoms): 12 to 376 s each on one shared H100.", "turning groups about their bonds, with no energies, 2 runs: 2 to 3 s each on 4 vCPUs (AMD EPYC, Intel Xeon).", "checks of the proposed structures with the learned potential PET-MAD and D3(BJ), 2 runs (119 atoms): 365 to 805 s each on 8 vCPUs (AMD EPYC).", "r²SCAN+rVV10 search for saddles and their ends in the DFT code, with the learned potential PET-MAD choosing the steps, 3 runs (119 atoms): 1,740 to 11,680 s each on 16 vCPUs (AMD EPYC).", "rev-vdW-DF2 single point of a molecule in the DFT code, with a search for lower electronic states (14 atoms): 34 s on 8 vCPUs (AMD EPYC).", "optB88-vdW single point of a molecule in the DFT code, with a search for lower electronic states (14 atoms): 40 s on 8 vCPUs (Intel Xeon).", "HSE06-D3(BJ) single point of a molecule in the DFT code, with a search for lower electronic states (14 atoms): 36 s on 8 vCPUs (AMD EPYC).", "ωB97M-V single point of a molecule in the DFT code, with a search for lower electronic states (14 atoms): 171 s on 8 vCPUs (AMD EPYC).", "rev-vdW-DF2 single point, with a search for lower electronic states, 3 runs (105 to 119 atoms): 53 to 110 s each on 16 vCPUs (AMD EPYC).", "optB88-vdW single point, with a search for lower electronic states, 3 runs (105 to 119 atoms): 46 to 107 s each on 16 vCPUs (AMD EPYC).", "HSE06-D3(BJ) single point, with a search for lower electronic states, 3 runs (105 to 119 atoms): 20 to 24 s each on one H200.", "ωB97M-V single point, with a search for lower electronic states, 3 runs (105 to 119 atoms): 48 to 50 s each on one H200.", "rev-vdW-DF2 single points on 3 structures in the DFT code, with a search for lower electronic states (119 atoms): 284 s on 16 vCPUs (AMD EPYC).", "optB88-vdW single points on 3 structures in the DFT code, with a search for lower electronic states (119 atoms): 192 s on 16 vCPUs (AMD EPYC).", "HSE06-D3(BJ) single points on 3 structures in the DFT code, with a search for lower electronic states (119 atoms): 54 s on one H200.", "ωB97M-V single points on 3 structures in the DFT code, with a search for lower electronic states (119 atoms): 151 s on one H200.", "rev-vdW-DF2 single points on 5 structures in the DFT code, with a search for lower electronic states (119 atoms): 459 s on 16 vCPUs (AMD EPYC).", "optB88-vdW single points on 5 structures in the DFT code, with a search for lower electronic states (119 atoms): 462 s on 16 vCPUs (AMD EPYC).", "HSE06-D3(BJ) single points on 5 structures in the DFT code, with a search for lower electronic states (119 atoms): 101 s on one H200.", "ωB97M-V single points on 5 structures in the DFT code, with a search for lower electronic states (119 atoms): 249 s on one H200.", "r²SCAN+rVV10 force constants by finite differences in the DFT code, 9 runs (105 to 119 atoms): 146 to 1,724 s each on 16 vCPUs (AMD EPYC).", "r²SCAN+rVV10 force constants by finite differences in the DFT code (14 atoms): 543 s on 8 vCPUs (AMD EPYC)."]}